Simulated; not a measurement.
{"formula": "Cs2YbMgBi2", "space_group": "P-4m2", "property": "effective masses", "method": {"name": "r²SCAN+rVV10 without spin–orbit coupling or phonons, as the bare bands' conductivity masses, averaged over each edge's carriers at 300 K", "program": "The DFT code and BoltzTraP2 26.3.1"}, "notes": ["A carrier's mass is the harmonic mean over directions.", "The distance to the next band is the least at one k-point, among the states within 0.1 eV of the edge.", "Spin–orbit coupling on its heavy atoms can change the masses markedly.", "Values are capped at 50 mₑ. A heavier mass is only rough, and the interpolation's noise can make it far too light.", "Coordinates of k are in the reciprocal axes of the conventional cell.", "The remaining notes are on the crystal's structure and ground state.", "r²SCAN binds trivalent Yb too weakly, by about 0.6 eV for each Yb atom beyond its usual error, and divalent YbCl₂ by 0.4, in our tests against measurement.", "r²SCAN puts ytterbium's filled 4f states too high, so the real gap may be much wider than r²SCAN's.", "With spin–orbit coupling a gap in r²SCAN+rVV10 is usually too narrow, so it needn't be nearer the real one than the gap without."], "caution": "Some of these results are doubtful; see the notes after them.", "structure": {"cell": {"a": 5.189, "c": 9.017}, "sites": [["Cs", "2g", 0, 0.5, 0.3605], ["Yb", "1a", 0, 0, 0], ["Mg", "1b", 0.5, 0.5, 0], ["Bi", "2g", 0, 0.5, 0.8102]], "relaxed_in": "r²SCAN+rVV10", "starting_structure": "a calculated one from the Open Quantum Materials Database"}, "values": {"electron_mass_mₑ": 0.43, "electron_masses_by_direction_mₑ": {"in the ab plane": 0.37, "along c": 0.64}, "electron_density_of_states_mass_mₑ": 0.48, "effective_density_of_conduction_states_at_300_K_per_cm3": 8.4e+18, "conduction_bottom_at": "Γ", "distance_to_the_next_conduction_band_eV": 0.3, "hole_mass_mₑ": "over 50", "hole_masses_by_direction_mₑ": {"in the ab plane": "over 50", "along c": "over 50"}, "hole_density_of_states_mass_mₑ": "over 50", "valence_top_at": "near k = (0.18, 0.18, 0.06)", "distance_to_the_next_valence_band_eV": 0.0}, "ground_state": {"method": "r²SCAN+rVV10", "program": "dft", "energy_above_hull_meV_per_atom": 0, "magnetic_order": "none"}, "notes_on_the_results": {"notes": ["Holes, whose edge lies at a point near k = (0.18, 0.18, 0.06): 140 mₑ in the ab plane and 860 along c, with a harmonic mean of 200. Their density-of-states mass, with all bands and valleys, is 64 mₑ. At the edge's own wavevector, the next band lies 0.04 eV lower. Among the states within 0.1 eV of the edge, that vertical distance falls to zero.", "HSE06 puts the valence top at Z, so the holes' masses may differ from these.", "Spin–orbit coupling may invert these bands, which would make these masses false.", "The gap of these bands, 0.12 eV, is well under HSE06's, 1.17, so their edges may be other states than the real ones, or have other shapes.", "r²SCAN+rVV10 puts ytterbium's filled 4f states too high, so the holes here may be theirs where a real crystal's aren't.", "The remaining notes are on the crystal's structure and ground state.", "Spin–orbit coupling takes the ground state's density of states at the Fermi level from 0.00 to 2.40 per eV per atom."], "on_the_method": {"known_error": "We have no test on bands as narrow as its holes', whose masses depend strongly on the functional, and whose real carriers often hop as small polarons."}}, "run_times": {"this_property": ["r²SCAN+rVV10 single point with band energies, 4 runs (6 atoms, 100 k-points): from 9 s (bands at 32 k-points) to 21 s (bands at 58 k-points) on 4 vCPUs, summing to 57 s.", "r²SCAN+rVV10 single point with band energies, 3 runs (6 atoms, 100 k-points): from 4 s (bands at 102 k-points) to 26 s (bands at 320 k-points) on 16 vCPUs, summing to 44 s.", "BoltzTraP2, band interpolation and Boltzmann transport (6 atoms, 9 bands, 212 irreducible k-points): 10 s on 4 vCPUs (Intel Xeon).", "Together these used 16 vCPU-minutes."]}}